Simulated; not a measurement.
{"material": "HfNi₂Ga on diamond(111)", "family": "contacts to diamond", "design": {"semiconductor": "diamond", "face": "(111)", "contact": "HfNi2Ga", "termination": null}, "name": "HfNi₂Ga on diamond(111)", "semiconductor": "diamond", "semiconductor_face": "(111)", "contact": "HfNi2Ga", "contact_structure": "relaxed from COD 1523077", "contact_space_group": "Fm-3m", "spin": "none, so any magnetic order is left out", "terminating_element": null, "segregated_element": null, "method": "Periodic cells of alternating semiconductor and contact, each with two interfaces and its own orientation of the contact, which takes the strain. The learned potential PET-MAD chose each cell's endings and arrangement. Our DFT code then relaxed all but the semiconductor's middle in r²SCAN (PAW, 480 eV). A barrier joins r²SCAN's Fermi level to the bulk's HSE06 band edges through the electrostatic potential in that middle, with spin–orbit coupling in the valence edge. It and the interface energy are means of the cell's two interfaces. The interface energy is against the bulk semiconductor and the strained contact, whose strain energy is the learned potential's, at the chemical potentials given, which are in the middle of any range that is left free, and against the pure element for any added atoms. That with no reservoir has each cell at the potentials that favour it least, of those that the two crystals allow. A relaxation has settled once its forces are under 0.12 eV/Å and the next step promises under 0.03 eV, or once they are under 0.35 eV/Å and two steps have gained under 0.03 eV.", "check_against_measurements": {"summary": "This method failed its comparison with measurements on such contacts. Against published hole barriers of 38 contacts on bare or terminated diamond, it was 0.62 eV off (root mean square), and 0.31 eV too high on average. The difference between two contacts or terminations was 0.66 eV off, which ties with the 0.67 eV of predicting none. Compounds and interface energies are unchecked. That comparison came before terminated faces were made to keep their order, and a rerun of most of those cases was no better. The calculated gap is 5.30 eV, against a measured 5.47 (as quoted by Baumann and Nemanich, Journal of Applied Physics 83, 2072, 1998). So these values are this method's, and aren't known to be a real contact's.", "properties": {}}, "notes": ["with one cell, the barrier is that of the arrangement found, and another search could give a different one", "every interface is clean and at 0 K; the search lets the outer 3 to 4 Å of each crystal mix, which for a reactive metal can take up most or all of the contact, as that may be only 11 Å thick", "the search is short and can miss the lowest arrangement, and the barriers have no image lowering or band bending", "the k-mesh is shifted to leave out the zone's centre, so states at a band's very edge aren't sampled; a negative barrier means that the Fermi level lies in the band, and its size is rough", "VASP supplied the band edges' small steps from the k-mesh to the true extrema, and the spin–orbit shift"], "electron_barrier_eV": 4.18, "hole_barrier_eV": 1.12, "hse06_band_gap_eV": 5.3, "interface_energy_J_per_m2": 3.14, "interface_energy_with_no_reservoir_J_per_m2": 3.68, "values_are": "means over the cells", "cells_without_a_result": 0, "barrier_standard_error_eV": 0.14, "barrier_standard_error_is": "from the 0.14 eV by which such a contact's cells usually scatter", "chemical_potentials_against_the_elements_eV": {"C": 0.0, "Hf": -0.74, "Ni": -0.37, "Ga": -0.74}, "cells": [{"contact_face": "(111)", "contact_strains_percent": [2.4, 2.4], "area_angstrom2": 32.9, "formula": "C108Ga6Hf8Ni14", "electron_barrier_eV": 4.18, "hole_barrier_eV": 1.12, "interface_energy_J_per_m2": 3.14, "k_mesh": [6, 4, 1], "largest_force_eV_per_angstrom": 0.313, "relaxation_settled": true, "thickest_mixed_layer_angstrom": 0.0, "contact_atoms": 28, "contact_atoms_over_3.6_angstrom_from_the_semiconductors": 18, "structure_from_the_learned_potential": {"lattice_angstrom": [[0.0, 4.361, 0.0], [-7.553, 0.0, 0.0], [1.302, 0.314, 31.429]], "species": ["Ga", "Ga", "Ni", "Ni", "Hf", "Hf", "Ni", "C", "C", "C", "C", "C", "C", "C", "C", "C", "C", "C", "C", "C", "C", "C", "C", "C", "C", "C", "C", "C", "C", "C", "C", "C", "C", "C", "C", "C", "C", "C", "C", "C", "C", "C", "C", "C", "C", "C", "C", "C", "C", "C", "C", "C", "C", "C", "C", "C", "C", "C", "C", "C", "C", "C", "C", "C", "C", "C", "C", "C", "C", "C", "C", "C", "C", "C", "C", "C", "C", "C", "C", "C", "C", "C", "C", "C", "C", "C", "C", "C", "C", "C", "C", "C", "C", "C", "C", "C", "C", "C", "C", "C", "C", "C", "C", "C", "C", "C", "C", "C", "C", "C", "C", "C", "C", "C", "C", "Ni", "Hf", "Hf", "Ni", "Ni", "Ga", "Ga", "Ni", "Ni", "Hf", "Hf", "Ni", "Ni", "Ga", "Ga", "Ni", "Ni", "Hf", "Hf", "Ni", "Ni"], "cartesian_positions_angstrom": [[-1.243, 3.862, -12.332], [-5.078, 1.61, -12.269], [-3.662, 3.67, -11.632], [-0.078, 1.723, -11.47], [-2.747, 1.477, -10.371], [-6.065, 3.787, -10.347], [-1.177, 3.637, -10.018], [-3.788, 0.732, -8.49], [-6.292, 0.721, -8.486], [-5.041, 2.912, -8.489], [-1.269, 0.696, -8.473], [-0.01, 2.914, -8.466], [-2.506, 2.904, -8.46], [-0.001, 1.438, -8.051], [-3.782, 3.641, -8.026], [-5.043, 1.459, -8.02], [-2.525, 1.437, -7.983], [-6.294, 3.642, -7.976], [-1.262, 3.623, -7.939], [0.003, 1.454, -6.434], [-3.778, 3.637, -6.433], [-5.036, 1.458, -6.426], [-2.521, 1.447, -6.409], [-6.294, 3.634, -6.408], [-1.26, 3.63, -6.393], [-5.034, 4.364, -5.918], [-6.294, 2.177, -5.918], [-3.779, 2.186, -5.918], [-7.554, 0.003, -5.908], [-1.256, 2.172, -5.908], [-2.525, 4.354, -5.906], [-1.261, 2.176, -4.367], [-7.551, -0.002, -4.366], [-5.042, -0.002, -4.368], [-3.781, 2.178, -4.369], [-6.299, 2.18, -4.369], [-2.519, 4.363, -4.367], [-3.78, 0.722, -3.858], [-5.038, 2.905, -3.856], [-1.258, 0.724, -3.856], [-2.521, 2.909, -3.859], [-6.299, 0.728, -3.855], [-7.56, 2.904, -3.855], [-3.777, 0.727, -2.313], [-5.036, 2.907, -2.313], [-1.259, 0.727, -2.313], [-2.518, 2.907, -2.313], [-6.294, 0.727, -2.313], [-7.553, 2.907, -2.313], [-2.518, 1.454, -1.799], [-3.777, 3.634, -1.799], [0.0, 1.454, -1.799], [-1.259, 3.634, -1.799], [-5.036, 1.454, -1.799], [-6.294, 3.634, -1.799], [-2.518, 1.454, -0.257], [-3.777, 3.634, -0.257], [0.0, 1.454, -0.257], [-1.259, 3.634, -0.257], [-5.036, 1.454, -0.257], [-6.294, 3.634, -0.257], [-1.259, 2.18, 0.257], [-2.518, 4.361, 0.257], [-6.294, 2.18, 0.257], [0.0, 4.361, 0.257], [-3.777, 2.18, 0.257], [-5.036, 4.361, 0.257], [-1.259, 2.18, 1.799], [-2.518, 4.361, 1.799], [-6.294, 2.18, 1.799], [0.0, 4.361, 1.799], [-3.777, 2.18, 1.799], [-5.036, 4.361, 1.799], [0.0, 2.907, 2.313], [-1.259, 0.727, 2.313], [-5.036, 2.907, 2.313], [-6.294, 0.727, 2.313], [-2.518, 2.907, 2.313], [-3.777, 0.727, 2.313], [0.001, 2.914, 3.857], [-1.252, 0.73, 3.855], [-5.031, 2.912, 3.858], [-6.294, 0.722, 3.854], [-2.52, 2.905, 3.862], [-3.775, 0.726, 3.857], [-3.775, 3.635, 4.37], [-2.513, 1.449, 4.372], [-1.257, 3.636, 4.361], [-6.292, 3.632, 4.372], [0.007, 1.459, 4.375], [-5.037, 1.456, 4.364], [-1.25, 3.632, 5.904], [-3.779, 3.625, 5.907], [-2.524, 1.459, 5.912], [-6.298, 3.634, 5.919], [-7.55, 1.452, 5.922], [-5.037, 1.453, 5.915], [-2.516, 0.0, 6.391], [-5.033, 4.36, 6.417], [-1.259, 2.175, 6.412], [-0.0, 4.365, 6.43], [-6.294, 2.179, 6.426], [-3.779, 2.175, 6.43], [-2.523, 0.007, 7.941], [-5.045, 4.355, 7.981], [-1.26, 2.194, 7.991], [-7.555, 4.353, 8.022], [-6.294, 2.17, 8.019], [-3.783, 2.192, 8.047], [-2.517, 2.935, 8.476], [-1.276, 0.726, 8.458], [-3.775, 0.717, 8.466], [-5.045, 2.913, 8.484], [-6.299, 0.714, 8.493], [-7.548, 2.901, 8.492], [-2.615, -0.004, 10.021], [-5.296, 4.188, 10.357], [-1.04, 2.149, 10.377], [-3.715, 1.868, 11.478], [-0.149, 4.315, 11.636], [-6.268, 1.999, 12.285], [-2.56, 4.1, 12.334], [-1.239, 1.996, 13.18], [-5.005, 4.104, 13.157], [-7.507, 4.168, 14.062], [-3.778, 1.934, 14.006], [-2.479, 4.107, 14.783], [-6.258, 1.995, 14.829], [-1.248, 1.962, 15.718], [-5.023, 4.143, 15.719], [-7.571, 4.178, 16.651], [-3.791, 1.934, 16.611], [-6.269, 1.989, 17.431], [-2.543, 4.12, 17.373], [-1.261, 1.935, 18.258], [-5.041, 4.184, 18.284]]}, "structure_relaxed_in_r2scan": {"lattice_angstrom": [[0.0, 4.361, 0.0], [-7.553, 0.0, 0.0], [1.26, 0.257, 31.377]], "species": ["Ga", "Ga", "Ni", "Ni", "Hf", "Hf", "Ni", "C", "C", "C", "C", "C", "C", "C", "C", "C", "C", "C", "C", "C", "C", "C", "C", "C", "C", "C", "C", "C", "C", "C", "C", "C", "C", "C", "C", "C", "C", "C", "C", "C", "C", "C", "C", "C", "C", "C", "C", "C", "C", "C", "C", "C", "C", "C", "C", "C", "C", "C", "C", "C", "C", "C", "C", "C", "C", "C", "C", "C", "C", "C", "C", "C", "C", "C", "C", "C", "C", "C", "C", "C", "C", "C", "C", "C", "C", "C", "C", "C", "C", "C", "C", "C", "C", "C", "C", "C", "C", "C", "C", "C", "C", "C", "C", "C", "C", "C", "C", "C", "C", "C", "C", "C", "C", "C", "C", "Ni", "Hf", "Hf", "Ni", "Ni", "Ga", "Ga", "Ni", "Ni", "Hf", "Hf", "Ni", "Ni", "Ga", "Ga", "Ni", "Ni", "Hf", "Hf", "Ni", "Ni"], "cartesian_positions_angstrom": [[-1.251, 3.898, -12.34], [-5.048, 1.672, -12.267], [-3.668, 3.687, -11.566], [-0.079, 1.63, -11.402], [-2.736, 1.48, -10.341], [-6.093, 3.756, -10.318], [-1.205, 3.644, -10.039], [-3.79, 0.721, -8.476], [-6.296, 0.738, -8.487], [-5.032, 2.9, -8.484], [-1.264, 0.704, -8.459], [-0.02, 2.922, -8.457], [-2.498, 2.915, -8.449], [-0.004, 1.452, -8.043], [-3.779, 3.634, -8.02], [-5.039, 1.453, -8.011], [-2.522, 1.444, -7.98], [-6.297, 3.641, -7.974], [-1.261, 3.635, -7.913], [-0.003, 1.453, -6.437], [-3.775, 3.629, -6.431], [-5.036, 1.453, -6.43], [-2.518, 1.45, -6.403], [-6.293, 3.632, -6.405], [-1.26, 3.633, -6.379], [-5.029, 4.362, -5.92], [-6.295, 2.173, -5.922], [-3.781, 2.18, -5.917], [-7.552, 0.005, -5.906], [-1.254, 2.175, -5.905], [-2.524, 4.357, -5.904], [-1.256, 2.173, -4.359], [-7.548, 0.003, -4.36], [-5.03, 0.002, -4.368], [-3.776, 2.182, -4.366], [-6.294, 2.179, -4.37], [-2.519, 4.357, -4.36], [-3.772, 0.73, -3.854], [-5.037, 2.908, -3.861], [-1.26, 0.724, -3.85], [-2.515, 2.902, -3.854], [-6.29, 0.728, -3.855], [-7.55, 2.906, -3.856], [-3.777, 0.727, -2.313], [-5.036, 2.907, -2.313], [-1.259, 0.727, -2.313], [-2.518, 2.907, -2.313], [-6.294, 0.727, -2.313], [-7.553, 2.907, -2.313], [-2.518, 1.454, -1.799], [-3.777, 3.634, -1.799], [0.0, 1.454, -1.799], [-1.259, 3.634, -1.799], [-5.036, 1.454, -1.799], [-6.294, 3.634, -1.799], [-2.518, 1.454, -0.257], [-3.777, 3.634, -0.257], [0.0, 1.454, -0.257], [-1.259, 3.634, -0.257], [-5.036, 1.454, -0.257], [-6.294, 3.634, -0.257], [-1.259, 2.18, 0.257], [-2.518, 4.361, 0.257], [-6.294, 2.18, 0.257], [0.0, 4.361, 0.257], [-3.777, 2.18, 0.257], [-5.036, 4.361, 0.257], [-1.259, 2.18, 1.799], [-2.518, 4.361, 1.799], [-6.294, 2.18, 1.799], [0.0, 4.361, 1.799], [-3.777, 2.18, 1.799], [-5.036, 4.361, 1.799], [0.0, 2.907, 2.313], [-1.259, 0.727, 2.313], [-5.036, 2.907, 2.313], [-6.294, 0.727, 2.313], [-2.518, 2.907, 2.313], [-3.777, 0.727, 2.313], [0.002, 2.904, 3.852], [-1.256, 0.728, 3.856], [-5.04, 2.907, 3.852], [-6.293, 0.731, 3.862], [-2.515, 2.909, 3.849], [-3.776, 0.733, 3.857], [-3.78, 3.634, 4.36], [-2.514, 1.458, 4.362], [-1.253, 3.634, 4.366], [-6.298, 3.637, 4.372], [-0.002, 1.456, 4.366], [-5.034, 1.457, 4.373], [-1.253, 3.64, 5.912], [-3.78, 3.626, 5.907], [-2.518, 1.462, 5.909], [-6.301, 3.633, 5.925], [-7.55, 1.456, 5.919], [-5.036, 1.463, 5.926], [-2.522, 0.001, 6.38], [-5.036, 4.363, 6.409], [-1.258, 2.186, 6.412], [0.0, 4.368, 6.441], [-6.296, 2.182, 6.433], [-3.773, 2.179, 6.439], [-2.518, 0.001, 7.915], [-5.038, 4.358, 7.98], [-1.259, 2.189, 7.987], [-7.556, 4.367, 8.03], [-6.296, 2.183, 8.012], [-3.776, 2.183, 8.045], [-2.516, 2.931, 8.462], [-1.286, 0.722, 8.457], [-3.759, 0.715, 8.462], [-5.039, 2.897, 8.489], [-6.302, 0.74, 8.493], [-7.544, 2.914, 8.478], [-2.576, -0.008, 10.043], [-5.242, 4.239, 10.323], [-1.044, 2.156, 10.346], [-3.703, 2.002, 11.408], [-0.114, 4.31, 11.571], [-6.284, 1.964, 12.272], [-2.528, 4.098, 12.344], [-1.23, 1.942, 13.131], [-5.019, 4.006, 13.067], [-7.538, 4.101, 14.018], [-3.78, 1.858, 13.934], [-2.532, 3.976, 14.784], [-6.26, 1.882, 14.844], [-1.259, 1.947, 15.691], [-5.036, 4.128, 15.691], [-7.539, 4.276, 16.598], [-3.812, 2.013, 16.538], [-6.292, 2.034, 17.449], [-2.533, 4.155, 17.364], [-1.288, 1.953, 18.251], [-5.051, 4.248, 18.316]]}}], "notes_on_the_results": {"notes": ["the search could add or remove atoms at the chemical potentials given, as if from a reservoir, and the interface energy includes what that gained; had the two crystals been their only source, with pure elements left over, the same cells would give 3.68 J/m², or less if those elements reacted in turn"]}, "run_times": ["structure search with the learned potential PET-MAD (136 atoms): 497 s on 16 vCPUs (Intel Xeon).", "r²SCAN relaxation in our DFT code (136 atoms): 990 s on 16 vCPUs (Intel Xeon).", "r²SCAN single point in our DFT code (136 atoms): 714 s on 16 vCPUs (Intel Xeon)."]}